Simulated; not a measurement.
{"formula": "LaNi4Al8", "space_group": "I4/mmm", "property": "plasma frequency and Fermi velocity", "method": {"name": "r²SCAN", "program": "The DFT code and BoltzTraP2 26.3.1", "known_error": "In our tests on 28 metals, its plasma frequencies missed the measured ones by 13% in the median and were mostly too high, most of all in the magnets Fe and FeSn, at 1.7 and 2.6 times the measured."}, "notes": ["BoltzTraP2 interpolated the bands from 120 irreducible k-points. The sums over the Fermi surface are at 300 K, without spin–orbit coupling. The plasma frequency is Drude's, unscreened. All electrons are taken to have one mean free path λ, which isn't calculated. Correlations that make electrons heavier are left out."], "values": {"plasma_frequency_eV": 3.87, "rms_fermi_velocity_1e5_m_per_s": 4.72, "resistivity_times_mean_free_path_1e-16_ohm_m2": 17.6, "lowest_plasma_frequency_eV": 3.62, "highest_plasma_frequency_eV": 3.99, "resistivity_times_mean_free_path_along_best_axis_1e-16_ohm_m2": 16.9, "resistivity_times_mean_free_path_along_worst_axis_1e-16_ohm_m2": 19.2}, "structure": {"cell": {"a": 8.674, "c": 5.07}, "sites": [["La", "2a", 0, 0, 0], ["Ni", "8f", 0.25, 0.25, 0.25], ["Al", "8i", 0.3467, 0, 0], ["Al", "8j", 0.274, 0.5, 0]], "relaxed_in": "r²SCAN", "starting_structure": "a calculated one from the Alexandria database"}, "ground_state": {"method": "r²SCAN", "program": "dft", "energy_above_hull_meV_per_atom": 64, "magnetic_order": "none"}, "notes_on_the_results": {"notes": ["The plasma frequency is 3.99 eV in the ab plane and 3.62 along c, with a root mean square of 3.87. On their own k-mesh, these sums have 0.38 states per eV and atom at the Fermi level.", "The resistivity times λ is 16.9 × 10⁻¹⁶ Ω m² in the ab plane and 19.2 along c, with a harmonic mean of 17.6."]}, "run_times": {"this_property": ["r²SCAN single point with band energies (13 atoms, 256 k-points, bands at 51 k-points): 16 s on 4 vCPUs (AMD EPYC).", "r²SCAN single point with band energies, 2 runs (13 atoms, 256 k-points): 8 s (bands at 120 k-points) and 15 s (bands at 320 k-points) on 16 vCPUs (AMD EPYC).", "BoltzTraP2, band interpolation and Boltzmann transport, 2 runs (13 atoms, 6 bands): 5 s (51 irreducible k-points) and 5 s (120 irreducible k-points) on 4 vCPUs (AMD EPYC).", "Together these used 7.9 vCPU-minutes."]}}